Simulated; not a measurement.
{"formula": "CeC2", "space_group": "I4/mmm", "property": "relaxed structure and ground state", "method": {"name": "BEEF-vdW", "program": "VASP 6.6.1", "in_general": "The crystal is relaxed with density functional theory in VASP, a plane-wave PAW code, using BEEF-vdW, a nonlocal van der Waals functional that was trained on molecules, solids and surfaces, with spin. DFT starts from a learned potential's guess (PET-MAD or PET-OMat) where that lies near the starting structure, and from the starting structure too where the guess goes far. A few collinear magnetic orders are tried wherever a moment survives, and the relaxation keeps the starting symmetry unless such an order lowers it. All this is at 0 K, for perfectly ordered crystals, without zero-point energy, spin–orbit coupling or a Hubbard U. VASP gives the energies, forces and stresses, and our own optimiser moves the atoms and the cell, with the stress corrected for the finite cutoff."}, "notes": ["Ce's 4f electrons are in the valence. Functionals often place such levels poorly, and we haven't tested BEEF-vdW on them."], "structure": {"cell": {"a": 3.838, "c": 6.434}, "sites": [["Ce", "2a", 0, 0, 0], ["C", "4e", 0, 0, 0.3987]], "relaxed_in": "BEEF-vdW", "starting_structure": "a measured one from the Crystallography Open Database", "before_relaxation": {"space_group": "I4/mmm", "cell": {"a": 3.875, "c": 6.477}, "sites": [["Ce", "2a", 0, 0, 0], ["C", "4e", 0, 0, 0.4011]]}}, "values": {"volume_Å3_per_atom": 15.79, "density_g_per_cm3": 5.75, "formation_energy_eV_per_atom": -0.224, "band_gap_eV": 0.0, "magnetic_order": "antiferromagnetic", "net_spin_moment_μB_per_formula_unit": 0.0, "largest_atomic_spin_moment_μB": 0.74}, "measured": ["Measured at an unlisted temperature: a = 3.875 Å and c = 6.477 Å (Atoji, Journal of Chemical Physics 46, 1891, 1967; COD 1528322). The relaxed volume is 2.5% smaller. In the measured cell, the relaxed fractional coordinates put every atom within 0.02 Å of its measured place."], "notes_on_the_results": {"notes": ["Relaxed CeC₂: space group I4/mmm, 3 atoms in the primitive cell, 15.79 Å³ per atom, 5.75 g/cm³", "Neighbours: Ce has 10 C (2 at 2.57 and 8 at 2.79 Å) and 4 Ce at 3.84 Å. C has 1 C at 1.30 Å and 5 Ce (1 at 2.57 and 4 at 2.79 Å).", "Formation energy: −0.224 eV per atom, from fcc Ce (space group Fm-3m) and graphite (space group P6_3/mmc).", "Magnetism: antiferromagnetic, with no net moment. Spins are parallel out to 3.84 Å, and opposed in all of the Ce–Ce pairs at 4.21 Å and in none at 5.43 Å. The spins form alternating (001) layers, 3.2 Å apart. The moments within atomic spheres, whose radii are about 0.4 of each atom's shortest bond and so grow with it, are Ce ±0.74 μB.", "This is the lowest state found from nine collinear starts. On the structure relaxed from parallel spins, rougher runs with fewer k-points give the states these energies in meV per Ce, by the share of Ce–Ce pairs that are opposed: this order (none at 3.84 Å, all at 4.20 Å and none at 6.42 Å), −5.8; none at 3.84 Å, half at 4.20 Å and all at 6.42 Å, −1.6; parallel, 0; all at 3.84 Å, half at 4.20 Å and all at 6.42 Å, +7.6. With each relaxed and with the full k-points, this state lies 6.7 meV per Ce below parallel spins. The list leaves out further states, from +9.1 up.", "Band gap (BEEF-vdW): none, so it is a metal. The density of states at the Fermi level, averaged over about 0.1 eV, is 1.40 per eV per atom."]}, "run_times": {"this_calculation": ["VASP, BEEF-vdW single point, 11 runs: from 14 s (3 atoms, 8×8×8 k-mesh, light settings) to 3.1 min (6 atoms, 1,176 k-points, spin-polarised) on 16 vCPUs, summing to 16 min.", "The learned potential PET-OMat, finite-difference Hessian to precondition DFT's relaxation, 4 runs: from 11 s to 12 s (both of those: 3 atoms) on 4 vCPUs (AMD EPYC), summing to 46 s.", "VASP, BEEF-vdW relaxation, 4 runs (spin-polarised): from 3.5 min (3 atoms, 432 k-points, 9 steps) to 4.7 min (3 atoms, 2,400 k-points, 3 steps) on 16 vCPUs (AMD EPYC), summing to 17 min.", "VASP, BEEF-vdW single point with band energies (6 atoms, 1,176 k-points, bands at 126 k-points, spin-polarised): 1.9 min on 16 vCPUs (AMD EPYC).", "Together these used 9.1 vCPU-hours."]}}